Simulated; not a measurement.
{"formula": "Ti2CrRh", "space_group": "P4/mmm", "property": "relaxed structure and formation energy", "method": {"name": "r²SCAN", "program": "dft", "known_error": "On magnetic metals in our tests, it missed measured formation enthalpies by 0.08 eV per atom and volumes by 2% on average. Its competing phases and elements may have used any of our builds. Put on one zero, their energies agreed within 0.13 meV per atom in nine of ten, but about one magnetic run in fifty ended in another state."}, "notes": ["A learned potential took the relaxation's first steps, and DFT finished it. No distortion of lower symmetry was looked for, except any that an order of spins or orbitals brings, so the crystal may be unstable against one.", "The hull is built from a list of measured and predicted phases of these elements, in the same method. Most of those were relaxed by a learned potential and then loosely by DFT, which in a few left the potential's cell as it was.", "In our tests the cohesive energies of 22 transition metals missed by 0.4 eV per atom on average, and a compound carries its elements' errors in proportion.", "The states at the Fermi level are averaged over about 0.1 eV.", "The formation energy is relative to ω-Ti (lower in r²SCAN than its usual form), antiferromagnetic bcc Cr and fcc Rh.", "r²SCAN puts the magnetic metals Cr, Fe and Co too low in energy beside many of their compounds, so one that has been made can seem unstable, most of all where that element is among its competing phases. In our tests, the formation energies of CoSb, Co₂P, Zr₂Co, HfCo₂, FeGe, FeSi and Cr₃Si lay about 0.1 to 0.2 eV per atom above measured ones, but those of Pt's alloys with Cr or Fe (CrPt₃, FePt, FePt₃ and Fe₃Pt) lay about as far below.", "r²SCAN can give a metal moments that are too large, or that the real one lacks, and can choose the wrong order."], "caution": "Some of these results are doubtful; see the notes after them.", "values": {"formation_energy_eV_per_atom": -0.47, "energy_above_hull_meV_per_atom": 30, "cohesive_energy_eV_per_atom": 5.04, "band_gap_eV": 0.0, "states_at_fermi_level_per_eV_per_atom": 0.49, "unenhanced_sommerfeld_coefficient_mJ_per_K2_per_mol_of_atoms": 1.16, "density_g_per_cm3": 7.25, "volume_Å3_per_atom": 14.36, "magnetic_order": "ferromagnetic", "kind_of_order_is_decided_in_this_method": false, "net_moment_μB_per_formula_unit": 0.84, "dimensions_of_bonding": 3, "is_polar": false, "nearest_neighbours_Å": {"Ti–Cr": 2.63, "Ti–Rh": 2.68}, "neighbours": {"Ti": "4 Cr at 2.63 Å, 4 Rh at 2.68 Å and 6 Ti (1 at 3.02, 4 at 3.04 and 1 at 3.19 Å)", "Cr": "8 Ti at 2.63 Å, 4 Cr at 3.04 Å and 2 Rh at 3.11 Å", "Rh": "8 Ti at 2.68 Å, 4 Rh at 3.04 Å and 2 Cr at 3.11 Å"}, "lowest_mixture_of_other_formulas": [{"formula": "Ti2Rh", "space_group": "I4/mmm", "share_of_atoms": 0.75, "formation_energy_eV_per_atom": -0.667, "structure_is_from": "the Materials Project"}, {"formula": "Cr", "share_of_atoms": 0.25}], "energy_above_that_mixture_meV_per_atom": 30}, "structure": {"cell": {"a": 3.041, "c": 6.212}, "sites": [["Ti", "2g", 0, 0, 0.2431], ["Cr", "1c", 0.5, 0.5, 0], ["Rh", "1d", 0.5, 0.5, 0.5]], "relaxed_in": "r²SCAN", "before_relaxation": {"source": "a calculated one from the Open Quantum Materials Database", "space_group": "P4/mmm", "cell": {"a": 3.027, "c": 6.177}, "sites": [["Ti", "2g", 0, 0, 0.2371], ["Cr", "1c", 0.5, 0.5, 0], ["Rh", "1d", 0.5, 0.5, 0.5]]}}, "notes_on_the_results": {"notes": ["Another state ties with parallel spins, which are shown by convention.", "Learned potentials relaxed some other structures of this formula and put them higher, and DFT didn't calculate them, so one may still be lower. The nearest is in space group Fm-3m, and is estimated to lie about 30 meV per atom higher.", "The relaxed crystal is itself among the listed phases, one from OQMD.", "The magnetic order is undecided, since the lowest states are too close to rank with confidence."]}, "run_times": {"relaxation_and_ground_state": ["The learned potential PET-OMat, first guess at the structure, which DFT may not use (4 atoms): 8 s on 4 vCPUs (AMD EPYC).", "r²SCAN single point, 9 runs (spin-polarised): from 10 s (4 atoms, 192 k-points) to 61 s (8 atoms, 256 k-points, light settings) on 4 vCPUs, summing to 3.2 min.", "r²SCAN relaxation, 5 runs (spin-polarised): from 13 s (4 atoms, 648 k-points, 6 steps) to 75 s (8 atoms, 1,936 k-points, 4 steps) on 4 vCPUs (Intel Xeon), summing to 3.5 min.", "r²SCAN single point, 9 runs: from 3 s (4 atoms, 512 k-points, light settings) to 52 s (8 atoms, 1,936 k-points, spin-polarised) on 4 vCPUs, summing to 2.4 min.", "r²SCAN relaxation (8 atoms, 350 k-points, spin-polarised, 5 steps): 3.5 min on 4 vCPUs (Intel Xeon 6975P-C).", "r²SCAN single point with band energies (4 atoms, 3,872 k-points, bands at 325 k-points, spin-polarised): 23 s on 4 vCPUs (AMD EPYC 9R45).", "Together these used 52 vCPU-minutes."]}}